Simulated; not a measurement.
{"formula": "Pr2Bi", "space_group": "I4/mmm", "property": "Bader charges", "method": {"name": "r²SCAN+rVV10, with Bader's analysis of the density", "program": "our DFT code", "known_error": "In our tests on ten compounds of lanthanides with 4f in the core, our DFT code's charge on the lanthanide was 0.03 to 0.08 e higher than VASP's, and no other element's differed by more."}, "notes": ["Sites are numbered by element in the order of the structure's list, and are given only where an element's atoms differ by 0.05 e or more.", "A Bader charge is not an oxidation state: in a salt it's usually smaller, and in an alloy it also counts how the atoms share the space.", "Our own script averages the atoms' charges, and gives any maximum of the density on a bond between two like atoms of a non-metal or metalloid to those atoms.", "Electrons between the atoms, as in an electride, count as an atom's unless the density has a maximum there.", "The values leave out spin–orbit coupling.", "The remaining notes are on the crystal's structure and ground state.", "Pr is calculated as trivalent, with its 4f electrons held in the core, so their moment and levels are left out. Its PAW file is pslibrary's, regenerated with an added f projector that was set by agreement with VASP.", "The ground state's values with spin–orbit coupling are our DFT code's without it, plus the changes that VASP finds in r²SCAN, since our DFT code can't add it with our PAW files that hold 4f electrons in the core."], "caution": "The crystal's structure or ground state is in some doubt; see the notes after the results.", "values": {"mean_charges_e": {"Pr": 0.9, "Bi": -1.8}, "charges_of_unlike_sites_e": {"Pr1": 0.54, "Pr2": 1.26}, "mean_basin_volumes_Å3": {"Pr": 27.2, "Bi": 43.3}}, "structure": {"cell": {"a": 4.632, "c": 18.217}, "sites": [["Pr", "4c", 0, 0.5, 0], ["Pr", "4e", 0, 0, 0.18], ["Bi", "4e", 0, 0, 0.3619]], "relaxed_in": "r²SCAN+rVV10", "starting_structure": "a calculated one from the Materials Project"}, "ground_state": {"method": "r²SCAN+rVV10", "program": "our DFT code", "energy_above_hull_meV_per_atom": 0, "magnetic_order_without_4f_moments": "ferromagnetic", "kind_of_order_is_decided_in_this_method": false}, "notes_on_the_results": {"notes": ["The remaining notes are on the crystal's structure and ground state.", "The magnetic order is undecided, since the lowest states are too close to rank with confidence. DFT often gives a metal weak moments, outside its 4f shells, that the real one lacks, so this one's may not be real."]}, "run_times": {"this_property": ["Our DFT code, r²SCAN+rVV10 single point with Bader charges (6 atoms, 512 k-points, spin-polarised): 31 s on 16 vCPUs (AMD EPYC)."]}}